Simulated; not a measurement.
{"formula": "YScIn", "space_group": "P6_3/mmc", "property": "magnetic ordering temperature, exchange couplings and magnons", "method": {"name": "r²SCAN linear response, with a classical Monte Carlo", "program": "The DFT code and UppASD 6.0.2"}, "notes": ["The spins are turned slightly, with all the electrons free to relax, and the energy is mapped on E = −Σ J e·e over pairs of unit vectors, so a positive J favours parallel spins.", "The Curie–Weiss temperature is much rougher than an ordering temperature, and can have the wrong sign where couplings compete.", "A coupling's neighbours are the number of such pairs that an atom of its first site has, on average."], "caution": "Some of these results are doubtful; see the notes after them.", "structure": {"cell": {"a": 5.158, "c": 6.71}, "sites": [["Y", "2a", 0, 0, 0], ["Sc", "2c", "1/3", "2/3", 0.25], ["In", "2d", "1/3", "2/3", 0.75]], "relaxed_in": "r²SCAN", "starting_structure": "a calculated one from the Alexandria database"}, "values": {"curie_temperature_K": 118, "mean_field_temperature_K": 194, "curie_weiss_temperature_K": 194, "model_keeps_the_order": true, "magnon_bandwidth_meV": 495, "mean_spins_with_what_they_induce_μB": {"Y": 0.46, "Sc": 0.39}, "chief_couplings": [{"pair": "Y–Y", "distance_Å": 3.35, "neighbours": 2, "J_meV": 8.9}, {"pair": "Y–Y", "distance_Å": 5.16, "neighbours": 6, "J_meV": 1.6}, {"pair": "Y–Y", "distance_Å": 6.71, "neighbours": 2, "J_meV": -5.1}, {"pair": "Y–Y", "distance_Å": 10.06, "neighbours": 2, "J_meV": 2.5}, {"pair": "Y–Sc", "distance_Å": 3.42, "neighbours": 6, "J_meV": 8.2}, {"pair": "Y–Sc", "distance_Å": 8.06, "neighbours": 12, "J_meV": 0.37}, {"pair": "Sc–Sc", "distance_Å": 5.16, "neighbours": 6, "J_meV": -2.5}]}, "ground_state": {"method": "r²SCAN", "program": "dft", "energy_above_hull_meV_per_atom": 18, "magnetic_order": "ferromagnetic"}, "notes_on_the_results": {"notes": ["In this calculation it is a metal.", "All of one atom's couplings add up to: Y +54.6, Sc +45.5 meV. The model fades them out between 12 and 24 Å, and each sum is of the faded ones, though the chief couplings are given whole. Couplings that aren't listed change these sums markedly.", "In the model this order is stable against every small turn, so no spiral, canting or other order lies lower.", "Moments this small change their size as they turn, which the model leaves out, so the temperatures may be wrong by a factor of two or more. Couplings that oppose this order cancel 44% of those that favour it. The Monte Carlo's figure is sensitive to errors in that share.", "The magnons are from linear spin-wave theory without anisotropy, and the stiffness D of ħω = Dq² is 243 meV Å², the geometric mean of three principal values that run from 90 to 400. That is an exchange stiffness A of 1.1 pJ/m. But the long waves depend too much on distant couplings for that to be given as a value. The higher magnons would be broadened by the electrons' spin flips. The model holds these small moments at a fixed size, so its magnons may be far off.", "The response is on a k-mesh of 800 points, with a smearing of 0.1 eV.", "A metal's distant couplings converge slowly. In our test on 142 metals of up to 16 atoms, by the force theorem, a k-mesh 1.5 times as fine, with the couplings faded out by 36 Å, changed the mean-field temperature by a median 1%. It changed those stiffnesses and magnon speeds that we would give as values by a median 3%, and one in ten by over 14%, and it reversed the order's stability against small turns in 9 of the metals.", "The remaining notes are on the crystal's structure and ground state.", "DFT often gives a metal weak moments that the real one lacks, so this one's may not be real."]}, "run_times": {"this_property": ["r²SCAN single point (6 atoms, 108 k-points, spin-polarised, light settings): 10 s on 4 vCPUs (AMD EPYC).", "r²SCAN single point with exchange couplings (6 atoms, 800 k-points, spin-polarised): 16 min on 8 vCPUs (Intel Xeon).", "UppASD, classical Heisenberg Monte Carlo temperature scan with the model's ground state and spin waves (4 spins and 3,002 couplings per cell, supercells of some thousands of spins): 6.5 min on 4 vCPUs (AMD EPYC).", "Together these used 2.6 vCPU-hours."]}}